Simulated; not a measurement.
{"formula": "Cs2CaPuBr6", "space_group": "Fm-3m", "property": "relaxed structure and formation energy", "method": {"name": "r²SCAN+rVV10", "program": "dft", "known_error": "On compounds of Pa to Cm in our tests, with or without rVV10, it missed over 50 measured formation enthalpies by 0.07 to 0.08 eV per atom and 147 volumes by 2.2% on average."}, "notes": ["A learned potential took the relaxation's first steps, and DFT finished it. No distortion of lower symmetry was looked for, except any that an order of spins or orbitals brings, so the crystal may be unstable against one.", "The hull is built from a list of measured and predicted phases of these elements, in the same method. Most of those were relaxed by a learned potential and then loosely by DFT, which in a few left the potential's cell as it was.", "In our tests the cohesive energies of Th to Cm missed by up to 1 eV per atom.", "The density takes Pu's mass number as 244.", "The formation energy is relative to bcc Cs, fcc Ca, distorted δ-Pu (not its usual form, antiferromagnetic in r²SCAN+rVV10, unlike the real metal) and solid Br₂.", "Our list of phases has no other structure of this formula, so none was compared.", "A partly filled 5f shell has several states in r²SCAN, and a calculation can end in one that is up to 0.1 eV per atom above the lowest, with another gap and another ranking of the magnetic orders. In our tests, r²SCAN put plutonium's dihalides, Pu₂Cl₅ and Pu₂Br₅ 50 to 150 meV per atom below mixtures of the metal and the trihalide. That is doubtful, since a study of the phase diagram of Pu and PuCl₃ found no lower chloride (Los Alamos report LADC-5728).", "The moments on plutonium are the spins alone, without the orbital moment, which opposes the spin and is usually as large or larger. The real moments on plutonium, and their order, may be quite different, or they may vanish. With five 5f electrons plutonium's real moment is about 1 μB at most, and with six it is zero, so a larger spin here doesn't mean a larger real moment.", "Plutonium has no stable isotope, so this crystal is radioactive.", "r²SCAN+rVV10 can choose the wrong magnetic order, or give one to a crystal that really has none."], "caution": "Some of these results are doubtful; see the notes after them.", "structure": {"cell": {"a": 11.526}, "sites": [["Cs", "8c", 0.25, 0.25, 0.25], ["Ca", "4a", 0, 0, 0], ["Pu", "4b", 0.5, 0.5, 0.5], ["Br", "24e", 0.2451, 0, 0]], "relaxed_in": "r²SCAN+rVV10", "before_relaxation": {"source": "a calculated one from the Alexandria database", "space_group": "Fm-3m", "cell": {"a": 11.704}, "sites": [["Cs", "8c", 0.25, 0.25, 0.25], ["Ca", "4a", 0, 0, 0], ["Pu", "4b", 0.5, 0.5, 0.5], ["Br", "24e", 0.2464, 0, 0]]}}, "values": {"formation_energy_eV_per_atom": -2.059, "energy_above_hull_meV_per_atom": 29, "cohesive_energy_eV_per_atom": 3.7, "band_gap_eV": 0.44, "gap_is_direct": true, "least_direct_gap_eV": 0.44, "density_g_per_cm3": 4.47, "volume_Å3_per_atom": 38.28, "magnetic_order": "ferromagnetic", "kind_of_order_is_decided_in_this_method": false, "net_moment_μB_per_formula_unit": 6.0, "dimensions_of_bonding": 3, "is_polar": false, "nearest_neighbours_Å": {"Ca–Br": 2.82, "Pu–Br": 2.94, "Cs–Br": 4.08}, "neighbours": {"Cs": "12 Br at 4.08 Å [CsBr₁₂ cuboctahedron]", "Ca": "6 Br at 2.82 Å [CaBr₆ octahedron]", "Pu": "6 Br at 2.94 Å [PuBr₆ octahedron]", "Br": "1 Ca at 2.82 Å, 1 Pu at 2.94 Å and 4 Cs at 4.08 Å"}, "lowest_mixture_of_other_formulas": [{"formula": "CsCaBr3", "space_group": "I4/mcm", "share_of_atoms": 0.5, "formation_energy_eV_per_atom": -2.256, "structure_is_by_analogy": true}, {"formula": "Cs4Pu6Br19", "space_group": "I23", "share_of_atoms": 0.387, "formation_energy_eV_per_atom": -1.986, "structure_is_from": "Alexandria"}, {"formula": "CsBr", "space_group": "Pm-3m", "share_of_atoms": 0.093, "formation_energy_eV_per_atom": -2.06, "structure_is_from": "the Materials Project"}, {"formula": "Pu", "share_of_atoms": 0.02}], "energy_above_that_mixture_meV_per_atom": 29}, "notes_on_the_results": {"notes": ["Through its 6 Br, Ca shares corners with 6 Pu. Through its 6 Br, Pu shares corners with 6 Ca. That count leaves out Cs.", "The magnetic order is undecided, since the states that were compared may fill their orbitals differently.", "The band gap is direct, at Γ. Both edges of the gap belong to the majority spin. The valence bands are as high at X, to within 0.01 eV. r²SCAN puts the filled 5f levels of plutonium too high and the empty ones too low, so the real gap may be much wider than r²SCAN's, as it was by 1.5 to 2 eV in our tests of three dioxides. Spin–orbit coupling, which is left out, splits the 5f bands of plutonium, and may change the band gap markedly.", "Its bands and formation energy have no values with spin–orbit coupling, since the further runs for that didn't find the crystal's gap again, even without the coupling. Those runs have no gap, with the coupling or without it."]}, "run_times": {"relaxation_and_ground_state": ["The learned potential PET-OMat, first guess at the structure, which DFT may not use (10 atoms): 13 s on 4 vCPUs (AMD EPYC).", "r²SCAN+rVV10 single point, 7 runs (10 atoms, spin-polarised): from 21 s (3×3×3 k-mesh, light settings) to 49 s (3×3×3 k-mesh) on 4 vCPUs (Intel Xeon), summing to 3.8 min.", "r²SCAN+rVV10 single point, 3 runs (20 atoms, spin-polarised): from 21 s (32 k-points, light settings) to 1.9 min (64 k-points) on 16 vCPUs (Intel Xeon), summing to 2.6 min.", "r²SCAN+rVV10 relaxation, 7 runs (spin-polarised): from 26 s (10 atoms, 5×5×5 k-mesh, 3 steps) to 3.8 min (20 atoms, 64 k-points, 3 steps) on 16 vCPUs, summing to 10 min.", "r²SCAN+rVV10 single point with band energies, 4 runs (10 atoms, 6×6×6 k-mesh, spin-polarised): from 16 s to 40 s (both of those: bands at 32 k-points) on 16 vCPUs, summing to 2.0 min.", "r²SCAN+rVV10 single point with band energies (10 atoms, 3×3×3 k-mesh, bands at 8 k-points, spin-polarised): 53 s on 4 vCPUs (Intel Xeon).", "r²SCAN+rVV10+SOC single point with band energies (10 atoms, 3×3×3 k-mesh, bands at 8 k-points): 93 s on 16 vCPUs (Intel Xeon).", "Together these used 4.8 vCPU-hours."]}}